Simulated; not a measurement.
{"formula": "CaPb2Cl6", "space_group": "P4_2/mnm", "property": "relaxed structure and formation energy", "method": {"name": "r²SCAN+rVV10", "program": "dft"}, "notes": ["A learned potential took the relaxation's first steps, and DFT finished it. No distortion of lower symmetry was looked for, except any that an order of spins or orbitals brings, so the crystal may be unstable against one.", "The values with spin–orbit coupling rest on a further run, with no atom moved. All the others leave it out. In our tests on four compounds of Pb, formation energies lay 0.12 eV per atom below measured enthalpies on average without the coupling, and 0.03 below with it.", "The hull is built from a list of measured and predicted phases of these elements, in the same method. Most of those were relaxed by a learned potential and then loosely by DFT, which in a few left the potential's cell as it was.", "Without spin–orbit coupling, which lowers free atoms of Tl, Pb, Bi and Po, the cohesive energy is too high.", "A label such as Cl1 counts that element's sites, in the structure's order.", "The formation energy is relative to fcc Ca, fcc Pb and Cl₂ molecules.", "Our list of phases has no other structure of this formula, so none was compared.", "Without spin–orbit coupling, the gap in r²SCAN+rVV10 of a halide of Tl or Pb is typically about 10% too narrow.", "With spin–orbit coupling a gap in r²SCAN+rVV10 is usually too narrow, so it needn't be nearer the real one than the gap without."], "values": {"formation_energy_eV_per_atom": -1.85, "energy_above_hull_meV_per_atom": 62, "cohesive_energy_eV_per_atom": 3.66, "band_gap_eV": 4.09, "gap_is_direct": true, "least_direct_gap_eV": 4.09, "density_g_per_cm3": 3.94, "volume_Å3_per_atom": 31.27, "magnetic_order": "none", "formation_energy_with_spin_orbit_eV_per_atom": -1.778, "band_gap_with_spin_orbit_eV": 3.25, "least_direct_gap_with_spin_orbit_eV": 3.4, "dimensions_of_bonding": 3, "is_polar": false, "nearest_neighbours_Å": {"Ca–Cl": 2.73, "Pb–Cl": 2.87}, "neighbours": {"Ca": "6 Cl (2 at 2.73 and 4 at 2.74 Å) [CaCl₆ octahedron, angles 82 to 98°]", "Pb": "6 Cl (2 at 2.87 and 4 at 2.89 Å) [PbCl₆ octahedron, angles 77 to 100°]", "Cl1": "1 Ca at 2.73 Å and 2 Pb at 2.89 Å", "Cl2": "1 Ca at 2.74 Å and 2 Pb at 2.87 and 2.89 Å"}, "lowest_mixture_of_other_formulas": [{"formula": "PbCl2", "space_group": "Pnma", "share_of_atoms": 0.667, "formation_energy_eV_per_atom": -1.464, "structure_is_from": "the Materials Project"}, {"formula": "CaCl2", "space_group": "Pbca", "share_of_atoms": 0.333, "formation_energy_eV_per_atom": -2.808, "structure_is_by_analogy": true}], "energy_above_that_mixture_meV_per_atom": 62}, "structure": {"cell": {"a": 6.584, "c": 12.983}, "sites": [["Ca", "2a", 0, 0, 0], ["Pb", "4e", 0, 0, 0.3336], ["Cl", "4f", 0.2934, 0.2934, 0], ["Cl", "8j", 0.3078, 0.3078, 0.3407]], "relaxed_in": "r²SCAN+rVV10", "before_relaxation": {"source": "a calculated one from the Alexandria database", "space_group": "P4_2/mnm", "cell": {"a": 6.687, "c": 13.116}, "sites": [["Ca", "2a", 0, 0, 0], ["Pb", "4e", 0, 0, 0.3335], ["Cl", "4f", 0.2939, 0.2939, 0], ["Cl", "8j", 0.3083, 0.3083, 0.3406]]}}, "notes_on_the_results": {"notes": ["Through its 6 Cl, Ca shares edges with 2 Pb, and corners with 8 Pb. Through its 6 Cl, Pb shares edges with 1 Ca and 1 Pb, and corners with 4 Ca and 4 Pb (Pb–Cl–Pb 127°).", "The CaCl₂ in the mixture lies 10 meV per atom below a measured form, which is in space group Pnnm (COD 1011280).", "The relaxed crystal is itself among the listed phases, one from Alexandria.", "No moments survive from a start with parallel spins.", "The band gap is direct, at Γ."], "on_the_method": {"known_error": "On compounds with a large volume per atom in our tests, it missed measured formation enthalpies by 0.06 eV per atom and volumes by 1.7% on average. Its competing phases and elements may have used any of our builds. Put on one zero, their energies agreed within 0.13 meV per atom in nine of ten, but about one magnetic run in fifty ended in another state."}}, "run_times": {"relaxation_and_ground_state": ["The learned potential PET-MAD, first guess at the structure, which DFT may not use (18 atoms): 13 s on 4 vCPUs (AMD EPYC).", "r²SCAN+rVV10 single point, 3 runs (18 atoms): from 12 s (18 k-points) to 26 s (16 k-points, spin-polarised) on 4 vCPUs (Intel Xeon), summing to 61 s.", "r²SCAN+rVV10 relaxation (18 atoms, 16 k-points, 4 steps): 5 s on 16 vCPUs (AMD EPYC).", "r²SCAN+rVV10 single point with band energies (18 atoms, 16 k-points, bands at 30 k-points): 29 s on 16 vCPUs (Intel Xeon).", "r²SCAN+rVV10 single point with band energies (18 atoms, 16 k-points, bands at 3 k-points): 15 s on 4 vCPUs (Intel Xeon).", "r²SCAN+rVV10+SOC single point with band energies, 2 runs (18 atoms, 18 k-points): 17 s (with a search for the band edges over many further k-points) and 18 s (bands at 9 k-points) on 16 vCPUs (Intel Xeon).", "Together these used 24 vCPU-minutes."]}}